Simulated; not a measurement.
{"series": "Ions by the loss of X from InPhX2, in the gas", "what_changes": "the ligand X", "about": "These values are gathered from the members' own records, and the series may have further members that aren't given here. A pair of members is compared in the methods that have both. The methods disagree on it if two put it in opposite orders, each by more than any stated margin, and it's otherwise too close to tell if one is within that margin. Signs are counted likewise. A percentage is null where the mean size is within the margin. Agreement between methods doesn't show that they're right.", "quantities": [{"quantity": "the threshold at 0 K of dissociative attachment, with the electron on what is lost, in eV", "methods_and_checks": ["A threshold is the least energy that an electron has to bring for the parts at rest, with no barrier or resonance calculated, and a negative one means that the step gives out energy. Single points in PySCF, in a triple-zeta basis with diffuse functions (quadruple zeta for CCSD(T)), on ωB97X-D3(BJ) structures, with a shared spin–orbit shift and, unless the value is vertical, zero-point energy. A member may never have been made. Each ion has the lowest form that any start reached. Other isomers weren't searched for, and may lie lower. Thresholds of attachment aren't checked against measurements."], "members": [{"member": "e⁻ + InH2Ph → InHPh + H⁻ (X = H)", "ωB97M-V": 2.33, "PBE0-D3(BJ)": 2.34, "r²SCAN-D4": 2.25, "B2GP-PLYP-D3(BJ)": 2.45, "CCSD(T)": 2.34}, {"member": "e⁻ + InMe2Ph → InMePh + CH3⁻ (X = Me)", "ωB97M-V": 2.73, "PBE0-D3(BJ)": 2.71, "r²SCAN-D4": 2.58, "B2GP-PLYP-D3(BJ)": 2.72, "CCSD(T)": 2.7}, {"member": "e⁻ + InPhCl2 → InPhCl + Cl⁻ (X = Cl)", "ωB97M-V": 0.41, "PBE0-D3(BJ)": 0.37, "r²SCAN-D4": 0.32, "B2GP-PLYP-D3(BJ)": 0.39, "CCSD(T)": 0.43}], "agreement": {"margin": 0.05, "all methods": {"on_each_member's_sign": {"agree": 3, "disagree": 0}, "on_each_pair's_order": {"agree": 3, "disagree": 0}}, "PBE0-D3(BJ) against ωB97M-V": {"on_each_member's_sign": {"agree": 3, "disagree": 0}, "on_each_pair's_order": {"agree": 3, "disagree": 0}, "mean_difference": -0.0167, "mean_absolute_difference_as_percent_of_the_mean_size": 1.3, "mean_absolute_difference_in_changes_between_members_as_percent_of_their_mean_size": 2.2}, "r²SCAN-D4 against ωB97M-V": {"on_each_member's_sign": {"agree": 3, "disagree": 0}, "on_each_pair's_order": {"agree": 3, "disagree": 0}, "mean_difference": -0.107, "mean_absolute_difference_as_percent_of_the_mean_size": 5.9, "mean_absolute_difference_in_changes_between_members_as_percent_of_their_mean_size": 3.0}, "B2GP-PLYP-D3(BJ) against ωB97M-V": {"on_each_member's_sign": {"agree": 3, "disagree": 0}, "on_each_pair's_order": {"agree": 3, "disagree": 0}, "mean_difference": 0.03, "mean_absolute_difference_as_percent_of_the_mean_size": 2.7, "mean_absolute_difference_in_changes_between_members_as_percent_of_their_mean_size": 6.0}, "CCSD(T) against ωB97M-V": {"on_each_member's_sign": {"agree": 3, "disagree": 0}, "on_each_pair's_order": {"agree": 3, "disagree": 0}, "mean_difference": 0.0, "mean_absolute_difference_as_percent_of_the_mean_size": 1.1, "mean_absolute_difference_in_changes_between_members_as_percent_of_their_mean_size": 2.2}}}, {"quantity": "the threshold at 0 K of dissociative ionisation, in eV", "methods_and_checks": ["A threshold is the least energy that an electron has to bring for the parts at rest, with no barrier or resonance calculated, and a negative one means that the step gives out energy. Single points in PySCF, in a triple-zeta basis with diffuse functions (quadruple zeta for CCSD(T)), on ωB97X-D3(BJ) structures, with a shared spin–orbit shift and, unless the value is vertical, zero-point energy. A member may never have been made. Each ion has the lowest form that any start reached. Other isomers weren't searched for, and may lie lower. The check that follows covers only the members that are marked as within it. On 16 measured thresholds of dissociative ionisation (of halomethanes, three hydrides and three carbonyls), ωB97M-V is off by a mean of 0.25 eV (2.1%), which passes the limit of 3% that was set beforehand, as do its trends."], "members": [{"member": "e⁻ + InH2Ph → InHPh⁺ + H + 2 e⁻ (X = H)", "ωB97M-V": 9.21, "PBE0-D3(BJ)": 9.03, "r²SCAN-D4": 9.11, "B2GP-PLYP-D3(BJ)": 9.03, "CCSD(T)": 9.21}, {"member": "e⁻ + InMe2Ph → InMePh⁺ + CH3 + 2 e⁻ (X = Me)", "ωB97M-V": 8.56, "PBE0-D3(BJ)": 8.39, "r²SCAN-D4": 8.27, "B2GP-PLYP-D3(BJ)": 8.4, "CCSD(T)": 8.57}, {"member": "e⁻ + InPhCl2 → InPhCl⁺ + Cl + 2 e⁻ (X = Cl)", "ωB97M-V": 10.77, "PBE0-D3(BJ)": 10.66, "r²SCAN-D4": 10.73, "B2GP-PLYP-D3(BJ)": 10.66, "CCSD(T)": 10.77}], "agreement": {"margin": 0.05, "all methods": {"on_each_member's_sign": {"agree": 3, "disagree": 0}, "on_each_pair's_order": {"agree": 3, "disagree": 0}}, "PBE0-D3(BJ) against ωB97M-V": {"on_each_member's_sign": {"agree": 3, "disagree": 0}, "on_each_pair's_order": {"agree": 3, "disagree": 0}, "mean_difference": -0.153, "mean_absolute_difference_as_percent_of_the_mean_size": 1.6, "mean_absolute_difference_in_changes_between_members_as_percent_of_their_mean_size": 3.2}, "r²SCAN-D4 against ωB97M-V": {"on_each_member's_sign": {"agree": 3, "disagree": 0}, "on_each_pair's_order": {"agree": 3, "disagree": 0}, "mean_difference": -0.143, "mean_absolute_difference_as_percent_of_the_mean_size": 1.5, "mean_absolute_difference_in_changes_between_members_as_percent_of_their_mean_size": 11.3}, "B2GP-PLYP-D3(BJ) against ωB97M-V": {"on_each_member's_sign": {"agree": 3, "disagree": 0}, "on_each_pair's_order": {"agree": 3, "disagree": 0}, "mean_difference": -0.15, "mean_absolute_difference_as_percent_of_the_mean_size": 1.6, "mean_absolute_difference_in_changes_between_members_as_percent_of_their_mean_size": 3.2}, "CCSD(T) against ωB97M-V": {"on_each_member's_sign": {"agree": 3, "disagree": 0}, "on_each_pair's_order": {"agree": 3, "disagree": 0}, "mean_difference": 0.00333, "mean_absolute_difference_as_percent_of_the_mean_size": 0.0, "mean_absolute_difference_in_changes_between_members_as_percent_of_their_mean_size": 0.5}}}, {"quantity": "the threshold at 0 K of dissociative attachment, with the electron on what remains, in eV", "methods_and_checks": ["A threshold is the least energy that an electron has to bring for the parts at rest, with no barrier or resonance calculated, and a negative one means that the step gives out energy. Single points in PySCF, in a triple-zeta basis with diffuse functions (quadruple zeta for CCSD(T)), on ωB97X-D3(BJ) structures, with a shared spin–orbit shift and, unless the value is vertical, zero-point energy. A member may never have been made. Each ion has the lowest form that any start reached. Other isomers weren't searched for, and may lie lower. Thresholds of attachment aren't checked against measurements."], "members": [{"member": "e⁻ + InH2Ph → InHPh⁻ + H (X = H)", "ωB97M-V": 1.49, "PBE0-D3(BJ)": 1.41, "r²SCAN-D4": 1.42, "B2GP-PLYP-D3(BJ)": 1.39, "CCSD(T)": 1.39}, {"member": "e⁻ + InMe2Ph → InMePh⁻ + CH3 (X = Me)", "ωB97M-V": 1.24, "PBE0-D3(BJ)": 1.19, "r²SCAN-D4": 0.99, "B2GP-PLYP-D3(BJ)": 1.14, "CCSD(T)": 1.13}, {"member": "e⁻ + InPhCl2 → InPhCl⁻ + Cl (X = Cl)", "ωB97M-V": 1.56, "PBE0-D3(BJ)": 1.58, "r²SCAN-D4": 1.59, "B2GP-PLYP-D3(BJ)": 1.47, "CCSD(T)": 1.46}], "agreement": {"margin": 0.05, "all methods": {"on_each_member's_sign": {"agree": 3, "disagree": 0}, "on_each_pair's_order": {"agree": 3, "disagree": 0}}, "PBE0-D3(BJ) against ωB97M-V": {"on_each_member's_sign": {"agree": 3, "disagree": 0}, "on_each_pair's_order": {"agree": 3, "disagree": 0}, "mean_difference": -0.0367, "mean_absolute_difference_as_percent_of_the_mean_size": 3.5, "mean_absolute_difference_in_changes_between_members_as_percent_of_their_mean_size": 31.3}, "r²SCAN-D4 against ωB97M-V": {"on_each_member's_sign": {"agree": 3, "disagree": 0}, "on_each_pair's_order": {"agree": 3, "disagree": 0}, "mean_difference": -0.0967, "mean_absolute_difference_as_percent_of_the_mean_size": 8.2, "mean_absolute_difference_in_changes_between_members_as_percent_of_their_mean_size": 87.5}, "B2GP-PLYP-D3(BJ) against ωB97M-V": {"on_each_member's_sign": {"agree": 3, "disagree": 0}, "on_each_pair's_order": {"agree": 3, "disagree": 0}, "mean_difference": -0.0967, "mean_absolute_difference_as_percent_of_the_mean_size": 6.8, "mean_absolute_difference_in_changes_between_members_as_percent_of_their_mean_size": 3.1}, "CCSD(T) against ωB97M-V": {"on_each_member's_sign": {"agree": 3, "disagree": 0}, "on_each_pair's_order": {"agree": 3, "disagree": 0}, "mean_difference": -0.103, "mean_absolute_difference_as_percent_of_the_mean_size": 7.2, "mean_absolute_difference_in_changes_between_members_as_percent_of_their_mean_size": 3.1}}}]}